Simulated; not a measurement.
{"step": "Al(CH3CH(CH2)CH3)2(N(CH3)2)* → Al(CH3CH(CH2)CH3)2* + N(CH3)2*", "abbreviations": {"CH3CH(CH2)CH3": "isobutyl, C4H9"}, "face": "D0₂₃-ZrAl₃(110)", "about": "Part of a network of reactions for the thermal atomic layer deposition of ZrAl3 on itself. The slab was cut from the crystal at rev-vdW-DF2's lattice (a = 4.007, c = 17.296 Å), and is 8.6 Å thick, with its lowest 57% of atoms held and Al outermost. In rev-vdW-DF2 it had the lowest surface energy of 26 endings of 5 low-index faces that aren't polar, each in its smallest cell, at chemical potentials midway between those of the film's equilibria with its two neighbouring solids. In rev-vdW-DF2's tests of this slab with Cl, CO and an adatom, a finer k-mesh than the energies' moved an energy of adsorption by up to 0.03 eV (1.9%), a wider cell (where the site was the same) by 0.01 eV (0.7%), and more held layers by 0.05 eV (3.6%), where the percentages are of those energies' mean size. The film is taken to be this form of the crystal, though it may grow in another, or be amorphous.", "method": "Plane-wave PAW DFT in our DFT code. rev-vdW-DF2 made the structures and vibrations, from starts that learned potentials proposed, and r²SCAN+rVV10, optB88-vdW and RPBE are single points on those structures. optB88-vdW is close kin to rev-vdW-DF2, so their agreement shows little, and RPBE has no dispersion, so it binds large fragments too weakly. A star marks what is adsorbed. Each fragment is alone in its cell on a clean face, where a film that grows is crowded and rough. Energies are electronic, with no zero-point energy unless they say so. The slab is Al110Zr30, with its lowest 80 atoms held, in a cell of 2.45 nm² by 27.5 Å, with a dipole correction. Its k-mesh is 2×2 shifted for structures and 2×2 shifted for energies, which are extrapolated from a Gaussian smearing of 0.2 eV. Each energy had a search for lower electronic states. rev-vdW-DF2's also tested for a magnet, and the other methods have spin only where it found one. Wavenumbers are with the slab held still, so by the reduced mass the stretch of a bond to one of its atoms is too low, by up to about half where that atom is much the lighter. Reactants and products are each at their lowest found, and apart, from runs that aren't among those timed here. Free molecules and solids were relaxed in rev-vdW-DF2 too, in cells and meshes of their own, and each method has one cutoff for them and the slab. Atoms count as bonded within 1.22 times the sum of their covalent radii plus 0.1 Å, and hollows of different stacking aren't told apart.", "search": "The learned potential PET-MAD began 18 scans and 40 guesses with the bonds half made, and refined the lowest, which it also tried at 24 other places. Another learned potential climbed from 32 copies of the lowest tops. DFT tried 2 of the lowest paths, and a lower one may exist. Moves between sites and conformers are taken to be faster than the step. One calculator jumped between all these structures, which is the likely cause of any warning on its trajectory's energy.", "known_errors": ["Against 15 barriers of small molecules on Ru, Rh, Ir and NiAl, derived from measurements (three are those of functionals that match molecular beams, one of them RPBE), the mean absolute error was 0.41 eV (46% of the mean size) in rev-vdW-DF2, 0.50 (55%) in r²SCAN+rVV10, 0.35 (39%) in optB88-vdW and 0.16 (18%) in RPBE. On average rev-vdW-DF2 put the 7 from the gas 0.56 eV (77%) too low, the 5 splittings on the surface 0.29 eV (31%) too low and the 3 recombinations 0.28 eV (22%) too high. In rev-vdW-DF2, 29 differences between them of over 0.2 eV (0.87 on average) were 58% off, and 86% had the right sign. So rev-vdW-DF2 missed our pass mark (0.2 eV and 25%, with differences under 50% off and 85% right in sign). RPBE met it. Trends between faces are barely tested. No measured case had a halogen, a precursor or a large ligand, or was on Mo or a silicide.", "In all 26 whole reactions that were checked against tabulated enthalpies (of metal halides, carbonyls and RuO₄), all four methods put the way from the gaseous precursor to the film too far uphill, by a mean 1.6 to 1.9 eV a molecule (47% to 57% of the mean size). Their spread doesn't show this error, and how it's shared among the steps is unknown.", "A random 162 steps were searched again on PET-MAD alone, about three times as hard and from another seed. In rev-vdW-DF2 its top was over 0.1 eV lower (about 14% of a typical barrier) in 24, and that much higher in 11. Only 10 of the lower ones were converged saddles that lead to the products, and those were at most 0.5 eV lower.", "As a test of the program alone, VASP made r²SCAN+rVV10 single points on the same structures for 1099 steps of smaller fragments without spin. Its barriers differed from our DFT code's by a mean 0.004 eV (0.6% of their mean size), and by at most 0.03."], "outcome": "The top is a saddle that was converged on DFT's forces, with a negative curvature along its mode. DFT relaxations from its two sides gave the structures before and after it. Those could stop at 0.05 eV/Å, so either may be a shelf and no true minimum.", "top_above_the_reactants_eV": {"rev-vdW-DF2": 0.5, "r²SCAN+rVV10": 0.48, "optB88-vdW": 0.58, "RPBE": 0.5, "range": "0.10 eV, 19% of their mean size (0.10 eV without RPBE)"}, "top_above_the_free_molecule_eV": {"rev-vdW-DF2": -1.54, "r²SCAN+rVV10": -1.66, "optB88-vdW": -1.55, "RPBE": 0.12, "range": "1.78 eV, 146% of their mean size (0.12 eV without RPBE)", "signs": "differ, but only by RPBE's"}, "reaction_energy_eV": {"rev-vdW-DF2": -0.37, "r²SCAN+rVV10": -0.41, "optB88-vdW": -0.25, "RPBE": -0.44, "range": "0.19 eV, 52% of their mean size (0.16 eV without RPBE)", "signs": "agree"}, "rates": {"about": "By transition-state theory, at kT/h over the highest in free energy of the top and the two sides, with no tunnelling, diffusion or count of equivalent paths. Where two fragments meet, a constant is per site, and is to be multiplied by both coverages. The adsorbate's atoms vibrate harmonically on a rigid slab, with imaginary modes and those under 50 cm⁻¹ raised to that, which understates the entropy of what is loosely bound.", "°C": [200, 300, 400], "forward": {"rev-vdW-DF2_zero_point_change_to_the_top_eV": -0.05, "rev-vdW-DF2_prefactor_over_the_top_at_300_°C_per_s": "5.3e+12", "log10_rate_constant_per_s": {"rev-vdW-DF2": [7.8, 8.7, 9.4], "r²SCAN+rVV10": [8.1, 9.0, 9.6], "optB88-vdW": [7.0, 8.1, 8.8], "RPBE": [7.9, 8.7, 9.4], "range": [1.1, 0.9, 0.8], "range_without_RPBE": [1.1, 0.9, 0.8]}}, "backward": {"rev-vdW-DF2_zero_point_change_to_the_top_eV": -0.02, "rev-vdW-DF2_prefactor_over_the_top_at_300_°C_per_s": "2.9e+12", "log10_rate_constant_per_s": {"rev-vdW-DF2": [3.3, 4.9, 6.1], "r²SCAN+rVV10": [3.2, 4.8, 6.0], "optB88-vdW": [3.8, 5.3, 6.4], "RPBE": [2.6, 4.4, 5.6], "range": [1.2, 0.9, 0.8], "range_without_RPBE": [0.6, 0.5, 0.4]}}, "from_the_gas": {"about": "Of an ideal gas that is trapped at every collision, and then either leaves or takes this step, on 15 sites a nm².", "collisions_per_site_and_s_at_10_Pa": [5900.0, 5400.0, 5000.0], "log10_chance_per_collision": {"rev-vdW-DF2": [0.0, 0.0, 0.0], "r²SCAN+rVV10": [0.0, 0.0, 0.0], "optB88-vdW": [0.0, 0.0, 0.0], "RPBE": [-8.2, -7.9, -7.6], "range": [8.2, 7.9, 7.6], "range_without_RPBE": [0.0, 0.0, 0.0]}}}, "in_rev-vdW-DF2": {"apart": {"Al(CH3CH(CH2)CH3)2(N(CH3)2)*": "Al to 2 Al and 1 Zr; N to 1 Al", "Al(CH3CH(CH2)CH3)2*": "Al to 3 Al and 1 Zr; C to 1 Al", "N(CH3)2*": "N to 2 Al"}, "along_the_path": {"before": {"eV_against_the_top_on_the_structures_mesh": -0.45, "parting_Al1–N32_Å": 2.03, "bonded": "Al to 2 Al and 1 Zr; C to 1 Al; N to 1 Al"}, "top": {"eV_against_the_top_on_the_structures_mesh": 0.0, "parting_Al1–N32_Å": 2.97, "bonded": "Al to 2 Al and 1 Zr; C to 1 Al; N to 1 Al"}, "after": {"eV_against_the_top_on_the_structures_mesh": -0.71, "parting_Al1–N32_Å": 3.92, "bonded": "Al to 3 Al and 1 Zr; C to 1 Al; N to 2 Al"}}, "at_the_top": {"bonds_to_the_slab_Å": {"Al1–Al(s)": [2.59, 2.86], "Al1–Zr(s)": [2.86], "C15–Al(s)": [2.25], "N32–Al(s)": [1.88]}, "own_bonds_Å": {"Al1–C2": 2.0, "C2–C5": 1.54, "C5–C7": 1.53, "C5–C11": 1.53, "Al1–C15": 2.24, "C15–C18": 1.54, "C18–C20": 1.52, "C18–C24": 1.53, "C28–N32": 1.46, "N32–C33": 1.46}, "bader_charge_e": -1.32, "bader_charges_e": {"Al1": 1.05, "C2": -0.66, "C5": 0.08, "C7": 0.02, "C11": 0.03, "C15": -0.83, "C18": 0.09, "C20": -0.0, "C24": 0.02, "C28": 0.33, "N32": -1.38, "C33": 0.32}, "work_function_eV": {"clean": 4.21, "with_it": 3.83}, "d_band_centre_of_the_bonded_atoms_when_clean_eV": 1.24, "largest_move_of_a_slab_atom_Å": 0.17, "wavenumbers_cm-1": "130i 26 51 53 65 70 77 82 100 121 140 145 150 171 184 208 217 224 234 245 249 252 270 292 297 314 359 366 377 394 422 483 497 546 610 656 801 804 891 905 914 928 928 940 946 986 990 1037 1045 1055 1069 1113 1131 1140 1140 1159 1169 1176 1187 1220 1281 1287 1301 1312 1337 1344 1359 1363 1368 1385 1387 1408 1412 1424 1425 1432 1434 1435 1440 1446 1446 1449 1453 1460 2716 2828 2836 2852 2879 2887 2889 2891 2895 2912 2920 2924 2935 2941 2965 2973 2974 2979 2980 2987 2992 2994 2997 2999", "structure_Å": "Al1 0.00 0.00 1.39; C2 -0.88 -0.91 2.94; H3 -0.52 -0.52 3.91; H4 -1.94 -0.59 2.86; C5 -0.85 -2.45 2.95; H6 -1.09 -2.81 1.92; C7 0.53 -3.01 3.30; H8 1.31 -2.64 2.62; H9 0.54 -4.11 3.24; H10 0.82 -2.73 4.33; C11 -1.93 -3.04 3.86; H12 -2.93 -2.69 3.56; H13 -1.76 -2.74 4.90; H14 -1.92 -4.14 3.82; C15 1.76 0.99 2.35; H16 2.45 1.85 2.14; H17 0.92 1.55 2.81; C18 2.43 0.14 3.45; H19 1.71 -0.62 3.78; C20 3.68 -0.60 2.98; H21 3.45 -1.33 2.18; H22 4.45 0.11 2.61; H23 4.14 -1.17 3.81; C24 2.76 1.02 4.66; H25 1.86 1.53 5.04; H26 3.19 0.43 5.48; H27 3.50 1.80 4.38; C28 -2.29 2.23 2.52; H29 -2.07 1.78 3.51; H30 -2.79 1.48 1.90; H31 -3.02 3.05 2.71; N32 -1.08 2.72 1.88; C33 -0.43 3.73 2.71; H34 -1.09 4.61 2.87; H35 -0.18 3.33 3.72; H36 0.50 4.09 2.24; Zr(s) -0.39 0.00 -1.44; Al(s) -0.51 2.50 0.11; Al(s) 1.99 1.06 0.12"}}, "notes": ["Whatever has over nine atoms other than H is in a wider cell than the rest. Each energy is taken against its own cell's clean slab.", "No barrier was sought between the gas and its adsorbed state."], "run_times": ["a search for a fragment's poses with the learned potential PET-MAD (176 atoms): 2,925 s on 16 vCPUs (Intel Xeon).", "a search for a step's saddles with the learned potential PET-MAD (176 atoms): 4,324 s on 16 vCPUs (AMD EPYC).", "rev-vdW-DF2 search for a saddle and its ends in our DFT code, with the learned potential PET-MAD choosing the steps (176 atoms): 1,254 s on 16 vCPUs (AMD EPYC).", "rev-vdW-DF2 relaxation of a slab in our DFT code (140 atoms): 65 s on 16 vCPUs (AMD EPYC).", "rev-vdW-DF2 single point on a slab in our DFT code, with a search for lower electronic states, 3 runs (140 to 176 atoms): 54 to 376 s each on 16 vCPUs (AMD EPYC).", "r²SCAN+rVV10 single point on a slab in our DFT code, with a search for lower electronic states, 2 runs (140 to 176 atoms): 155 to 318 s each on 16 vCPUs (AMD EPYC, Intel Xeon).", "optB88-vdW single point on a slab in our DFT code, with a search for lower electronic states, 2 runs (140 to 176 atoms): 74 to 87 s each on 16 vCPUs (AMD EPYC, Intel Xeon).", "RPBE single point on a slab in our DFT code, with a search for lower electronic states, 2 runs (140 to 176 atoms): 33 to 73 s each on 16 vCPUs (AMD EPYC).", "searches for saddles and their ends with a learned potential, and not DFT (176 atoms): 39 s on one shared H100.", "rev-vdW-DF2 force constants of an adsorbate by finite differences in our DFT code, 6 runs (176 atoms): 1,092 to 3,679 s each on 16 vCPUs (AMD EPYC, Intel Xeon)."]}